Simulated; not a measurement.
{"formula": "AlCrMoO6", "space_group": "P4_2nm", "property": "dielectric response", "method": {"name": "r²SCAN+U (U = 1 eV on Cr and 2.7 eV on Mo) finite displacements for the vibrations and the Born charges, by forces and Berry phases, and HSE06 perturbation theory for the electronic permittivity, at 0 K, in its magnetic order", "program": "dft", "known_error": "In our tests of this method on magnetic insulators in which HSE06 gave a value, most of them with a U, the electronic permittivity was typically 5% from the measured one (12 crystals, whose mean errors reached 10%), and the static one typically 7% (15, many measured at room temperature, whose mean errors reached 21%)."}, "notes": ["Perturbation theory here doesn't take r²SCAN with spin, so the electronic permittivity is HSE06's, on the same structure.", "The indices and the reflectance, at normal incidence, hold well below the gap and above the vibrations, and the polarisability is by Clausius and Mossotti's relation. A single permittivity is a mean over directions, and the single index and the reflectance follow from the mean electronic permittivity. The principal indices are listed lowest first, and the birefringence is their spread.", "Tensors have x along a and y in the plane of a and b, and a Born tensor is that of the atom at its site's listed position, with a row for each direction of the field. An element's sites are numbered in the structure's order.", "The listed frequencies are harmonic, at Γ and transverse, with each degenerate set given once. Stability away from Γ wasn't calculated.", "The static permittivity is for a cell that keeps its shape, so it leaves out any part from a piezoelectric strain.", "The remaining notes are on the crystal's structure and ground state.", "In our tests on oxides, the gap in r²SCAN with a U missed measured ones by 0.5 eV on average, and was about as often too wide as too narrow.", "r²SCAN+U can choose the wrong magnetic order, or give one to a crystal that really has none."], "caution": "Some of these results are doubtful; see the notes after them.", "structure": {"cell": {"a": 4.533, "c": 8.722}, "sites": [["Al", "2a", 0, 0, 0], ["Cr", "2a", 0, 0, 0.3298], ["Mo", "2a", 0, 0, 0.663], ["O", "4c", 0.191, 0.191, 0.8325], ["O", "4c", 0.1969, 0.1969, 0.1598], ["O", "4c", 0.2025, 0.2025, 0.5061]], "relaxed_in": "r²SCAN+U (U = 1 eV on Cr and 2.7 eV on Mo)", "starting_structure": "a calculated one from the Alexandria database"}, "values": {"static_permittivity": 22.0, "electronic_permittivity": 5.64, "ionic_permittivity": 16.3, "refractive_index": 2.37, "principal_refractive_indices": [2.338, 2.338, 2.447], "birefringence": 0.11, "reflectance_below_the_gap": 0.166, "electronic_polarisability_Å3_per_formula_unit": 13.0, "static_permittivity_tensor": [[21.5, 0, 0], [0, 21.5, 0], [0, 0, 22.9]], "electronic_permittivity_tensor": [[5.46, 0, 0], [0, 5.46, 0], [0, 0, 5.99]], "born_charges_e": [{"site": "Al", "mean": 3.7, "tensor": [[3.57, -0.57, 0], [-0.57, 3.57, 0], [0, 0, 3.97]]}, {"site": "Cr", "mean": 3.5, "tensor": [[3.35, -0.6, 0], [-0.6, 3.35, 0], [0, 0, 3.79]]}, {"site": "Mo", "mean": 8.02, "tensor": [[7.64, -0.78, 0], [-0.78, 7.64, 0], [0, 0, 8.79]]}, {"site": "O1", "mean": -2.56, "tensor": [[-2.36, -1.15, -1.06], [-1.15, -2.36, -1.06], [-0.48, -0.48, -2.97]]}, {"site": "O2", "mean": -2.57, "tensor": [[-2.94, -1.72, 0.06], [-1.72, -2.94, 0.06], [0.38, 0.38, -1.85]]}, {"site": "O3", "mean": -2.47, "tensor": [[-1.98, -0.82, 0.55], [-0.82, -1.98, 0.55], [0.57, 0.57, -3.45]]}], "infrared_active_frequencies_cm-1": [105, 223, 287, 309, 316, 347, 351, 370, 387, 393, 449, 464, 470, 524, 541, 550, 567, 571, 664, 670, 703, 819], "permittivity_that_each_adds": [0.64, 0.0, 2.03, 2.4, 0.18, 2.2, 0.08, 2.99, 0.0, 2.58, 0.04, 0.64, 0.35, 0.15, 0.02, 0.03, 0.05, 1.45, 0.04, 0.34, 0.1, 0.0], "other_optical_frequencies_cm-1": [159, 225, 261, 269, 288, 386, 412, 437, 467, 467, 562, 662, 685, 782, 843], "highest_polar_longitudinal_frequency_cm-1": 835}, "ground_state": {"method": "r²SCAN+U", "program": "dft", "energy_above_hull_meV_per_atom": 33, "magnetic_order": "antiferromagnetic"}, "notes_on_the_results": {"notes": ["Of the 16.3 that the ions add to the mean permittivity, 2.99 comes from the vibration at 370 cm⁻¹ (kinetic energy 43% Al, 40% O and 14% Cr), 2.58 from that at 393 cm⁻¹ (60% Cr and 40% O) and 2.40 from that at 309 cm⁻¹ (72% O and 21% Cr). The lowest vibration that adds 0.1 or more is at 105 cm⁻¹ (70% Mo, 11% Al and 11% Cr), and adds 0.64. The polar vibrations' mean frequency, weighted by what each adds and taken over inverse squares, is 303 cm⁻¹.", "The lowest optical vibration's kinetic energy is 70% Mo, 11% Al and 11% Cr, and the highest one's 95% O.", "Where the gap without exact exchange is narrow or closed, as it is here, HSE06's electronic permittivity can be far off.", "For comparison, the crystal was relaxed again and calculated wholly in PBEsol, with a U of 2.8 eV on Cr and 4.38 eV on Mo. Its volume there is 0.2% smaller. Its gap on the k-mesh is then 1.19 eV. That gives a mean electronic permittivity of 7.07 and a static one of 22.2, with the lowest vibration at 109 cm⁻¹. That relaxation, and any run in PBEsol with phonons or Berry phases, count in this record's times, but not in its values."]}, "run_times": {"this_property": ["r²SCAN+U finite-difference Γ-point phonons with their ground state (18 atoms, 128 k-points, spin-polarised): 12 min on 16 vCPUs (Intel Xeon).", "r²SCAN+U single point with Berry-phase polarisation, 22 runs (18 atoms, 320 k-points, spin-polarised): 16 to 73 s each on 16 vCPUs, summing to 12 min.", "HSE06 single point (18 atoms, 75 k-points, spin-polarised): 55 s on 16 vCPUs (AMD EPYC).", "HSE06 DFPT permittivity and Born charges with their ground state (18 atoms, 75 k-points, further k-points of its own for the field's response, spin-polarised): 8.8 min on 32 vCPUs (Intel Xeon).", "PBEsol+U single point, 2 runs (18 atoms, spin-polarised): 16 s (75 k-points) and 28 s (192 k-points) on 4 vCPUs (AMD EPYC).", "PBEsol+U relaxation (18 atoms, 75 k-points, spin-polarised, 5 steps): 12 s on 16 vCPUs (AMD EPYC).", "PBEsol+U single point with band energies, 2 runs (18 atoms, 192 k-points, spin-polarised): 15 s (bands at 37 k-points) and 23 s (bands at 88 k-points) on 16 vCPUs (AMD EPYC).", "PBEsol+U DFPT Γ-point phonons, permittivity and Born charges with their ground state (18 atoms, 128 k-points, further k-points of its own for the field's response, spin-polarised): 1.9 min on 16 vCPUs (AMD EPYC).", "Together these used 12 vCPU-hours."]}}